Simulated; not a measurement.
{"formula": "Y11Mg9Cu4", "space_group": "Cmmm", "property": "electric field gradients and quadrupole couplings", "method": {"name": "r²SCAN", "program": "dft", "known_error": "These runs use the DFT code's usual PAW data, as the ground state did."}, "notes": ["The gradients are for atoms at rest. Vzz is the tensor's principal value of largest size. A coupling is the size of eQVzz/h, for the isotope's tabulated quadrupole moment Q (Stone, IAEA, INDC(NDS)-0833, 2021). A site's number counts its element's sites in the structure's order.", "The gradients are those of the magnetic state, whose order, uneven filling of the orbitals or slight distortion can give a site a gradient or an asymmetry that the structure's symmetry forbids. Where it makes a site's atoms differ, the largest is given. An NQR line leaves out the hyperfine field of that order, which would split it."], "caution": "Some of these results are doubtful; see the notes after them.", "structure": {"cell": {"a": 14.814, "b": 22.359, "c": 3.646}, "sites": [["Y", "2a", 0, 0, 0], ["Y", "4g", 0.3075, 0, 0], ["Y", "4i", 0, 0.1569, 0], ["Y", "4i", 0, 0.3701, 0], ["Y", "8p", 0.2497, 0.1679, 0], ["Mg", "2c", 0.5, 0, 0.5], ["Mg", "8q", 0.1056, 0.259, 0.5], ["Mg", "8q", 0.1466, 0.071, 0.5], ["Cu", "8q", 0.1472, 0.4018, 0.5]], "relaxed_in": "r²SCAN", "starting_structure": "a calculated one from the Alexandria database"}, "values": {"sites": {"Y1": {"Vzz_1e21_V_per_m2": 3.78, "asymmetry": 0.59}, "Y2": {"Vzz_1e21_V_per_m2": -4.82, "asymmetry": 0.23}, "Y3": {"Vzz_1e21_V_per_m2": -1.05, "asymmetry": 0.85}, "Y4": {"Vzz_1e21_V_per_m2": -4.39, "asymmetry": 0.41}, "Y5": {"Vzz_1e21_V_per_m2": -2.81, "asymmetry": 0.53}, "Mg1": {"Vzz_1e21_V_per_m2": 1.19, "asymmetry": 0.18, "isotope": "25Mg", "quadrupole_coupling_size_MHz": 5.72, "highest_NQR_line_MHz": 1.7}, "Mg2": {"Vzz_1e21_V_per_m2": -0.52, "asymmetry": 0.93, "isotope": "25Mg", "quadrupole_coupling_size_MHz": 2.51, "highest_NQR_line_MHz": 0.671}, "Mg3": {"Vzz_1e21_V_per_m2": -0.47, "asymmetry": 0.73, "isotope": "25Mg", "quadrupole_coupling_size_MHz": 2.24, "highest_NQR_line_MHz": 0.619}, "Cu": {"Vzz_1e21_V_per_m2": 3.98, "asymmetry": 0.58, "Vzz_axis": "along c", "isotope": "63Cu", "quadrupole_coupling_size_MHz": 21.2, "highest_NQR_line_MHz": 11.2}}}, "ground_state": {"method": "r²SCAN", "program": "dft", "energy_above_hull_meV_per_atom": 6, "magnetic_order": "antiferromagnetic", "kind_of_order_is_decided_in_this_method": false}, "notes_on_the_results": {"notes": ["By Löwdin's projections in the DFT code, Cu's d orbitals hold 9.69 electrons, and dxy + dx²−y² − (dxz + dyz)/2 − dz² is 0.00, with z along the axis of Vzz. These counts move charge from anions to cations, so they compare only between sites with like neighbours, and to about 0.03 electron. A positive imbalance makes Vzz more positive, but uneven p orbitals, which aren't counted, often outweigh it.", "At Y1, Y2, Y3, Y4, Y5, Mg1, Mg2 and Mg3, a coarser mesh of k-points may change the gradient by up to a quarter, or by 0.04 × 10²¹ V/m² where it is small.", "Where the asymmetry is near 1, Vzz's sign and axis say little.", "The remaining notes are on the crystal's structure and ground state.", "The magnetic order is undecided, since the lowest states are too close to rank with confidence. DFT often gives a metal weak moments that the real one lacks, so this one's may not be real."]}, "run_times": {"this_property": ["r²SCAN single point with electric field gradients (48 atoms, 84 k-points, spin-polarised): 10 min on 16 vCPUs (Intel Xeon).", "r²SCAN single point with electric field gradients on a coarser k-mesh as a check (48 atoms, 48 k-points, spin-polarised): 8.3 min on 16 vCPUs (Intel Xeon).", "r²SCAN single point, 2 runs (48 atoms, 84 k-points, spin-polarised): 10 to 32 min each on 16 vCPUs (Intel Xeon).", "Together these used 16 vCPU-hours."]}}